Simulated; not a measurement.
{"formula": "BaCuAs", "space_group": "P2_13", "property": "effective masses", "method": {"name": "r²SCAN+rVV10 without spin–orbit coupling or phonons, as the bare bands' conductivity masses, averaged over each edge's carriers at 300 K", "program": "The DFT code and BoltzTraP2 26.3.1", "known_error": "In our tests against HSE06 with spin–orbit coupling, r²SCAN's mean masses were 8% off for the electrons of 12 semiconductors and 13% off for the holes of nine, which were mostly too light."}, "notes": ["The distance to the next band is the least at one k-point, among the states within 0.1 eV of the edge.", "Spin–orbit coupling splits a degenerate valence top, and in our tests on nine cubic crystals made the holes' density-of-states mass 1.8 times lighter.", "Coordinates of k are in the reciprocal axes of the conventional cell."], "caution": "The crystal's structure or ground state is in some doubt; see the notes after the results.", "values": {"electron_mass_mₑ": 0.63, "electron_density_of_states_mass_mₑ": 2.6, "effective_density_of_conduction_states_at_300_K_per_cm3": 1.1e+20, "conduction_bottom_at": "near k = (0.44, 0, 0)", "distance_to_the_next_conduction_band_eV": 0.0, "hole_mass_mₑ": 1.0, "hole_density_of_states_mass_mₑ": 4.3, "effective_density_of_valence_states_at_300_K_per_cm3": 2.2e+20, "valence_top_at": "M", "distance_to_the_next_valence_band_eV": 0.0}, "structure": {"cell": {"a": 6.662}, "sites": [["Ba", "4a", 0.1089, 0.1089, 0.1089], ["Cu", "4a", 0.393, 0.393, 0.393], ["As", "4a", 0.8255, 0.8255, 0.8255]], "relaxed_in": "r²SCAN+rVV10", "starting_structure": "a calculated one from the Alexandria database"}, "ground_state": {"method": "r²SCAN+rVV10", "program": "dft", "energy_above_hull_meV_per_atom": 57, "magnetic_order": "none"}, "notes_on_the_results": {"notes": ["Two bands meet at the valence top, to within 5 meV.", "The remaining notes are on the crystal's structure and ground state.", "The crystal lies 57 meV per atom above another structure of this formula, one from the Materials Project in space group P6_3/mmc.", "At its size, the gap in r²SCAN+rVV10 is typically 20 to 40% too narrow, by our tests, and can be under half the real one."]}, "run_times": {"this_property": ["r²SCAN+rVV10 single point with band energies, 2 runs (12 atoms, 5×5×5 k-mesh): 20 s (bands at 2 k-points) and 23 s (bands at 22 k-points) on 4 vCPUs (Intel Xeon).", "r²SCAN+rVV10 single point with band energies, 5 runs (12 atoms, 5×5×5 k-mesh): from 18 s (bands at 137 k-points) to 35 s (bands at 320 k-points) on 16 vCPUs (Intel Xeon), summing to 2.3 min.", "BoltzTraP2, band interpolation and Boltzmann transport (12 atoms, 6 bands, 621 irreducible k-points): 13 s on 4 vCPUs (AMD EPYC).", "Together these used 41 vCPU-minutes."]}}